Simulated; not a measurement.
{"formula": "SrAgCuSe2", "space_group": "C2/m", "property": "band gap under pressure", "method": {"name": "r²SCAN, from cells of slightly less and more volume with the shape and atoms relaxed, at 0 K", "program": "dft", "known_error": "In our tests of r²SCAN on nine mostly stiff crystals without moments, the gap's dE/d ln V was on average 1.0 eV from the measured one and its dE/dP 7 meV per GPa, though a soft crystal's error per GPa can be many times that."}, "notes": ["The remaining notes are on the crystal's structure and ground state.", "r²SCAN puts Cu's and Ag's filled d levels too high, so such a compound's gap is typically 0.6 to 1.1 eV too narrow, and can close."], "caution": "Some of these results are doubtful; see the notes after them.", "values": {"gap_slope_with_pressure_meV_per_GPa": 41.9, "gap_slope_with_log_volume_eV": -1.91, "least_direct_gap_slope_with_log_volume_eV": -1.91, "hydrostatic_bulk_modulus_GPa": 45.5}, "structure": {"cell": {"a": 12.372, "b": 4.167, "c": 10.07, "beta": 118.92}, "sites": [["Ag", "4i", 0.0823, 0, 0.4239], ["Sr", "4i", 0.3226, 0, 0.8406], ["Cu", "4i", 0.4236, 0, 0.2472], ["Se", "4i", 0.0738, 0, 0.8778], ["Se", "4i", 0.3186, 0, 0.3934]], "relaxed_in": "r²SCAN", "starting_structure": "a calculated one from the Alexandria database"}, "ground_state": {"method": "r²SCAN", "program": "dft", "energy_above_hull_meV_per_atom": 94, "band_gap_eV": 0.76, "magnetic_order": "none"}, "notes_on_the_results": {"notes": ["With 2% less and more volume (steps of 0.02 in ln V), and the shape and atoms relaxed, the pressure changes by +0.97 and −0.85 GPa, which is a bulk modulus of 45.5 GPa. Each 1% of volume changes a by 0.63%, b by 0.21% and c by 0.26%, and the angles too.", "The r²SCAN gap changes by +39 meV when squeezed and by −38 meV when stretched, so dE/d ln V is −1.91 eV and dE/dP is 41.9 meV per GPa.", "The gap stays direct, so the least direct gap has nearly the same slope.", "In this method a strain lowers the structure's energy, so it is mechanically unstable, and these results are for it with its symmetry kept.", "The remaining notes are on the crystal's structure and ground state.", "The crystal's relaxation moved far from the starting structure."]}, "run_times": {"this_property": ["r²SCAN relaxation in a fixed cell, 7 runs (10 atoms, 180 k-points): from 12 s to 21 s (both of those: 4 steps) on 16 vCPUs, summing to 1.9 min.", "r²SCAN single point with band energies, 2 runs (10 atoms, 108 k-points, bands at 61 k-points): 34 to 35 s each on 4 vCPUs (Intel Xeon).", "r²SCAN single point with band energies (10 atoms, 108 k-points, bands at 61 k-points): 9 s on 16 vCPUs (Intel Xeon).", "Together these used 37 vCPU-minutes."]}}